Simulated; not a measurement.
{"formula": "Na3UGe2Se6", "space_group": "C2/m", "property": "magnetic ground state among collinear orders", "method": {"name": "r²SCAN+rVV10", "program": "dft", "known_error": "On compounds of Ce, Yb and the actinides in our tests, it told rightly whether a magnet has a net moment or is an antiferromagnet in 29 of 41, and gave moments to 30 of 43 that have no magnetic order. Its competing phases and elements may have used any of our builds. Put on one zero, their energies agreed within 0.13 meV per atom in nine of ten, but about one magnetic run in fifty ended in another state."}, "notes": ["The moments are spins alone, and a site's is that within a sphere whose radius is about 0.4 of its atom's shortest bond.", "A label such as Se1 counts that element's sites, in the structure's order.", "The values with spin–orbit coupling rest on a further run, with no atom moved and the spins started along c. All the others leave it out. A small change in an actinide's spin doesn't show that the coupling matters little.", "A partly filled 5f shell has several states in r²SCAN, and a calculation can end in one that is up to 0.1 eV per atom above the lowest, with another gap and another ranking of the magnetic orders.", "The moments on uranium are the spins alone, without the orbital moment, which opposes the spin and is usually as large or larger. The real moments on uranium, and their order, may be quite different, or they may vanish.", "r²SCAN puts the filled 5f levels of uranium too high and the empty ones too low, so the real gap may be much wider than r²SCAN's."], "caution": "Some of these results are doubtful; see the notes after them.", "values": {"magnetic_order": "antiferromagnetic", "kind_of_order_is_decided_in_this_method": true, "net_moment_μB_per_formula_unit": 0.0, "site_moments_μB": {"U": [1.36, -1.36], "Se1": [0.05, -0.05], "Se2": [0.05, -0.05]}, "with_spin_orbit": {"sizes_of_spin_moments_μB": {"U": 1.22}}, "without_it_on_the_same_k_points": {"sizes_of_spin_moments_μB": {"U": 1.36}}, "list_of_orders": [{"order": "the ground state's order (spins opposed in 2/3 of the U–U pairs at 7.08 Å and none at 7.12 Å)", "energy_meV_per_magnetic_atom": -2.7}, {"order": "spins opposed in 2/3 of the U–U pairs at 7.08 Å and all at 7.12 Å", "energy_meV_per_magnetic_atom": -2.6}, {"order": "spins opposed in none of the U–U pairs at 7.08 Å and all at 7.12 Å", "energy_meV_per_magnetic_atom": -1.1}, {"order": "parallel spins", "energy_meV_per_magnetic_atom": 0}]}, "structure": {"cell": {"a": 7.078, "b": 12.259, "c": 7.118, "beta": 109.33}, "sites": [["Na", "2a", 0, 0, 0], ["Na", "4g", 0, 0.3289, 0], ["U", "2d", 0, 0.5, 0.5], ["Ge", "4h", 0, 0.1653, 0.5], ["Se", "4i", 0.2483, 0, 0.7244], ["Se", "8j", 0.2382, 0.3368, 0.7247]], "relaxed_in": "r²SCAN+rVV10", "starting_structure": "a calculated one from the Alexandria database"}, "ground_state": {"method": "r²SCAN+rVV10", "program": "dft", "energy_above_hull_meV_per_atom": 40}, "notes_on_the_results": {"notes": ["By their coarse meshes of k-points, the list's energies can be several meV off.", "Spins are opposed in 2/3 of the U–U pairs at 7.08 Å and in none at 7.12 Å. The spins form alternating (110) layers, 5.9 Å apart. With its spins parallel, the net moment is 1.00 μB per formula unit, which counts the spin outside the spheres too.", "This is the lowest state found from seven collinear starts. The list's distances and energies, per U, are from rougher runs with fewer k-points, on the structure relaxed from parallel spins. With the full k-points, and relaxed only where that promised a gain, this state lies 2.5 meV per U below parallel spins. Relaxing this order promised next to no gain, so its structure is the one to which the parallel start relaxed. The list leaves out the state without moments, which lies at +686."]}}